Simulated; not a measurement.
{"formula": "NiPd", "space_group": "R-3m", "property": "band gap", "method": {"name": "HSE06, without phonons or spin–orbit coupling", "program": "dft", "known_error": "In our tests HSE06 closed several narrow gaps, of up to 0.3 eV, and an optical one of 0.75 eV. A zero can also be false where the real crystal has a lower symmetry."}, "notes": ["The remaining notes are on the crystal's structure and ground state.", "r²SCAN can give a metal moments that are too large, or that the real one lacks, and can choose the wrong order."], "structure": {"cell": {"a": 2.68, "c": 12.673}, "sites": [["Ni", "3a", 0, 0, 0], ["Pd", "3b", 0, 0, 0.5]], "relaxed_in": "r²SCAN", "starting_structure": "a calculated one from the Materials Project"}, "values": {"band_gap_eV": 0.0}, "ground_state": {"method": "r²SCAN", "program": "dft", "energy_above_hull_meV_per_atom": 49, "band_gap_eV": 0.0, "magnetic_order": "ferromagnetic"}, "notes_on_the_results": {"notes": ["Neither spin has a gap at the Fermi level in HSE06."]}, "run_times": {"this_property": ["HSE06 single point with band energies (2 atoms, 500 k-points, bands at 8 k-points, spin-polarised): 13 s on 16 vCPUs (AMD EPYC).", "HSE06 single point (2 atoms, 500 k-points, spin-polarised): 11 s on 16 vCPUs (AMD EPYC).", "Together these used 6.4 vCPU-minutes."]}}